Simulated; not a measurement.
{"formula": "Mg4RhPdSi2", "space_group": "P-6m2", "property": "electric field gradients and quadrupole couplings", "method": {"name": "r²SCAN", "program": "our DFT code", "known_error": "In our tests on 74 crystals, 83 quadrupole couplings of various elements lay typically 10% from the measured ones, and within 25% four times in five, though small ones can be far off."}, "notes": ["The gradients are for atoms at rest. Vzz is the tensor's principal value of largest size. A coupling is the size of eQVzz/h, for the isotope's tabulated quadrupole moment Q (Stone, IAEA, INDC(NDS)-0833, 2021). A site's number counts its element's sites in the structure's order.", "The gradient at Pd is what is left of large parts that cancel. In our repeats of gradients over 0.3 × 10²¹ V/m² that passed our other checks, our DFT code's and VASP's sizes differed by over a quarter at 3 of 36 sites of Pd and 12 of 55 of Pt."], "caution": "Some of these results are doubtful; see the notes after them.", "structure": {"cell": {"a": 4.229, "c": 8.705}, "sites": [["Mg", "2g", 0, 0, 0.3335], ["Mg", "2h", "1/3", "2/3", 0.1606], ["Rh", "1a", 0, 0, 0], ["Pd", "1d", "1/3", "2/3", 0.5], ["Si", "1e", "2/3", "1/3", 0], ["Si", "1f", "2/3", "1/3", 0.5]], "relaxed_in": "r²SCAN", "starting_structure": "a calculated one from the Open Quantum Materials Database"}, "values": {"sites": {"Mg1": {"Vzz_1e21_V_per_m2": -0.41, "asymmetry": 0.0, "Vzz_axis": "along c (along its bonds to Mg and Rh)", "isotope": "25Mg", "quadrupole_coupling_size_MHz": 1.96, "highest_NQR_line_MHz": 0.588}, "Mg2": {"Vzz_1e21_V_per_m2": 0.67, "asymmetry": 0.0, "Vzz_axis": "along c (along its bonds to Mg and Pd)", "isotope": "25Mg", "quadrupole_coupling_size_MHz": 3.24, "highest_NQR_line_MHz": 0.972}, "Rh": {"Vzz_1e21_V_per_m2": 4.43, "asymmetry": 0.0}, "Pd": {"Vzz_1e21_V_per_m2": 6.9, "asymmetry": 0.0, "isotope": "105Pd", "quadrupole_coupling_size_MHz": 110, "highest_NQR_line_MHz": 33.0}, "Si1": {"Vzz_1e21_V_per_m2": 7.65, "asymmetry": 0.0}, "Si2": {"Vzz_1e21_V_per_m2": 5.73, "asymmetry": 0.0}}}, "ground_state": {"method": "r²SCAN", "program": "our DFT code", "energy_above_hull_meV_per_atom": 9, "magnetic_order": "none"}, "notes_on_the_results": {"notes": ["At Rh, Pd, Si1 and Si2, a coarser mesh of k-points may change the gradient by up to a quarter, or by 0.04 × 10²¹ V/m² where it is small."]}, "run_times": {"this_property": ["Our DFT code, r²SCAN single point with electric field gradients (8 atoms, 3,610 k-points): 14 s on 16 vCPUs (AMD EPYC).", "Our DFT code, r²SCAN single point with electric field gradients (8 atoms, 1,800 k-points): 25 s on 4 vCPUs (AMD EPYC).", "Together these used 5.4 vCPU-minutes."]}}